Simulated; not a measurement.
{"formula": "Sr3Ga2As4", "space_group": "C2/c", "property": "relaxed structure and formation energy", "method": {"name": "r²SCAN+rVV10", "program": "dft", "known_error": "On compounds with a large volume per atom in our tests, it missed measured formation enthalpies by 0.06 eV per atom and volumes by 1.7% on average. Its competing phases and elements may have used any of our builds. Put on one zero, their energies agreed within 0.13 meV per atom in nine of ten, but about one magnetic run in fifty ended in another state."}, "notes": ["A learned potential took the relaxation's first steps, and DFT finished it. No distortion of lower symmetry was looked for, except any that an order of spins or orbitals brings, so the crystal may be unstable against one.", "The hull is built from a list of measured and predicted phases of these elements, in the same method. Most of those were relaxed by a learned potential and then loosely by DFT, which in a few left the potential's cell as it was.", "A label such as Sr1 counts that element's sites, in the structure's order.", "Our list of phases has no other structure of this formula, so none was compared."], "caution": "Some of these results are doubtful; see the notes after them.", "structure": {"cell": {"a": 13.494, "b": 10.486, "c": 6.786, "beta": 90.34}, "sites": [["Sr", "4e", 0, 0.1003, 0.25], ["Sr", "8f", 0.1231, 0.3727, 0.9656], ["Ga", "8f", 0.2037, 0.1206, 0.583], ["As", "8f", 0.1169, 0.3249, 0.477], ["As", "8f", 0.1563, 0.0848, 0.9282]], "relaxed_in": "r²SCAN+rVV10", "before_relaxation": {"source": "a calculated one from the Materials Project", "space_group": "C2/c", "cell": {"a": 13.562, "b": 10.525, "c": 6.832, "beta": 90.2}, "sites": [["Sr", "4e", 0, 0.1, 0.25], ["Sr", "8f", 0.1235, 0.3726, 0.9649], ["Ga", "8f", 0.2038, 0.1208, 0.5834], ["As", "8f", 0.1175, 0.3245, 0.4768], ["As", "8f", 0.1566, 0.0841, 0.9277]]}}, "values": {"formation_energy_eV_per_atom": -1.06, "energy_above_hull_meV_per_atom": 0, "cohesive_energy_eV_per_atom": 3.74, "band_gap_eV": 1.07, "gap_is_direct": false, "least_direct_gap_eV": 1.18, "density_g_per_cm3": 4.86, "volume_Å3_per_atom": 26.67, "magnetic_order": "none", "dimensions_of_bonding": 3, "is_polar": false, "nearest_neighbours_Å": {"Ga–As": 2.46, "Sr–As": 3.05}, "neighbours": {"Sr1": "6 As (2 at 3.05, 2 at 3.11 and 2 at 3.22 Å) [SrAs₆ octahedron, angles 77 to 103°]", "Sr2": "6 As at 3.06 to 3.51 Å and 1 Ga at 3.51 Å [SrAs₆ octahedron, uneven bonds, angles 77 to 106°]", "Ga": "4 As at 2.46 to 2.54 Å [GaAs₄ tetrahedron, angles 102 to 120°]", "As1": "2 Ga at 2.52 and 2.54 Å (78° apart) and 5 Sr at 3.17 to 3.51 Å", "As2": "2 Ga at 2.46 and 2.48 Å (118° apart) and 4 Sr at 3.05 to 3.11 Å"}, "shortest_distances_of_other_pairs_Å": {"Ga–Ga": 3.19, "Sr–Sr": 3.83}, "lowest_mixture_of_other_formulas": [{"formula": "Sr3GaAs3", "space_group": "Pnma", "share_of_atoms": 0.778, "formation_energy_eV_per_atom": -1.228, "structure_is_from": "the Materials Project"}, {"formula": "GaAs", "space_group": "F-43m", "share_of_atoms": 0.222, "formation_energy_eV_per_atom": -0.441, "structure_is_from": "the Materials Project"}], "energy_above_that_mixture_meV_per_atom": -7}, "measured": ["Measured: density 4.847 g/cm³ (single crystal, 200 K, calculated from X-ray cell)."], "notes_on_the_results": {"notes": ["Through its 6 As, Sr1 shares faces with 2 Sr, edges with 2 Sr and 4 Ga, and corners with 10 Sr (Sr–As–Sr 120 to 146°) and 4 Ga. Through its 6 As, Sr2 shares a face with 1 Sr, edges with 6 Sr and 3 Ga, and corners with 7 Sr (Sr–As–Sr 120 to 163°) and 6 Ga. Through its 4 As, Ga shares edges with 5 Sr and 1 Ga, and corners with 8 Sr and 2 Ga (Ga–As–Ga 118°).", "The formation energy is relative to fcc Sr (ferromagnetic in r²SCAN+rVV10, unlike the real metal; the moments lower that metal by about 8 meV per Sr atom), α-Ga and grey As.", "The relaxed crystal is itself among the listed phases, one from the Materials Project, and the Materials Project or the COD lists a sample in its space group.", "No moments survive from a start with parallel spins.", "The band gap is indirect, from Γ to a point near k = (0.42, 0, −0.01). At their nearest, the two edges' k-points lie 0.20 Å⁻¹ apart. The least direct gap lies at a point near k = (0.22, 0, −0.01). Here k is in the reciprocal axes of the conventional cell.", "At its size, the gap in r²SCAN+rVV10 is typically 20 to 40% too narrow, by our tests, and can be under half the real one."]}, "run_times": {"relaxation_and_ground_state": ["r²SCAN+rVV10 single point, 2 runs (18 atoms): 9 s (24 k-points, spin-polarised) and 16 s (90 k-points) on 16 vCPUs (AMD EPYC).", "r²SCAN+rVV10 relaxation (18 atoms, 24 k-points, 5 steps): 10 s on 16 vCPUs (AMD EPYC).", "r²SCAN+rVV10 single point with band energies, 5 runs (18 atoms, 24 k-points): from 8 s (bands at 15 k-points) to 15 s (bands at 65 k-points) on 16 vCPUs, summing to 50 s.", "Together these used 23 vCPU-minutes."]}}